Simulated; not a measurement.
{"formula": "TaMnFeIr", "space_group": "F-43m", "property": "plasma frequency and Fermi velocity", "method": {"name": "r²SCAN", "program": "The DFT code and BoltzTraP2 26.3.1", "known_error": "In our tests on 28 metals, its plasma frequencies missed the measured ones by 13% in the median and were mostly too high, most of all in the magnets Fe and FeSn, at 1.7 and 2.6 times the measured."}, "notes": ["BoltzTraP2 interpolated the bands from 120 irreducible k-points. The sums over the Fermi surface are at 300 K, without spin–orbit coupling. The plasma frequency is Drude's, unscreened. All electrons are taken to have one mean free path λ, which isn't calculated. Correlations that make electrons heavier are left out.", "These are the figures of the magnetic order that is given, and can change much with that order.", "The remaining notes are on the crystal's structure and ground state.", "r²SCAN puts the magnetic metals Cr, Fe and Co too low in energy beside many of their compounds, so one that has been made can seem unstable, most of all where that element is among its competing phases.", "r²SCAN can give a metal moments that are too large, or that the real one lacks, and can choose the wrong order."], "structure": {"cell": {"a": 6.108}, "sites": [["Ta", "4a", 0, 0, 0], ["Mn", "4b", 0.5, 0.5, 0.5], ["Fe", "4c", 0.25, 0.25, 0.25], ["Ir", "4d", 0.75, 0.75, 0.75]], "relaxed_in": "r²SCAN", "starting_structure": "a calculated one from the Alexandria database"}, "values": {"plasma_frequency_eV": 3.02, "rms_fermi_velocity_1e5_m_per_s": 4.09, "resistivity_times_mean_free_path_1e-16_ohm_m2": 24.8, "spin_polarisation_of_current_percent": 82}, "ground_state": {"method": "r²SCAN", "program": "dft", "energy_above_hull_meV_per_atom": 23, "magnetic_order": "ferromagnetic"}, "notes_on_the_results": {"notes": ["The mean plasma frequency is 2.88 eV for the majority spin and 0.91 eV for the minority spin, which add in squares. In these sums the two spins have 0.26 and 0.04 states per eV and atom, with root-mean-square velocities of 4.18 and 3.37 × 10⁵ m/s. With one relaxation time, the current's spin polarisation is 82%, in favour of the majority spin."]}, "run_times": {"this_property": ["r²SCAN single point with band energies, 3 runs (4 atoms, 16×16×16 k-mesh, spin-polarised): from 32 s (bands at 56 k-points) to 67 s (bands at 320 k-points) on 4 vCPUs (Intel Xeon), summing to 2.3 min.", "BoltzTraP2, band interpolation and Boltzmann transport, 2 runs (4 atoms, 7 bands): 11 s (56 irreducible k-points) and 11 s (120 irreducible k-points) on 4 vCPUs (AMD EPYC).", "Together these used 11 vCPU-minutes."]}}